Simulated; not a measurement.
{"material": "amorphous Sm₀.₉Al₀.₁O₁.₀₉N₀.₂₇ on GaAs", "family": "amorphous insulators on silicon, germanium and other cubic channels", "design": {"channel": "GaAs", "host": "Sm", "guest": "Al", "share": 0.1, "nitrogen": 0.2}, "what": "one cell of amorphous Sm₀.₉Al₀.₁O₁.₀₉N₀.₂₇", "formula": "Al4Sm37N11O45", "method": "Quenched from the melt with the learned potential PET-MAD, which also gave the vibrations, and relaxed with its cell in r²SCAN (our DFT code). The gap with vibrations is from one snapshot, so its difference from the gap at rest is noisy. A gap is at Γ. It passes over one filled level for every 20 anions, and up to as many empty ones that are spread over fewer than ten atoms. The optical permittivity is from r²SCAN in VASP.", "check_against_measurements": {"summary": "This method failed its check, against internal photoemission from one group on 12 channels and photoemission from seven groups on silicon. Between channels, a change in the insulator's conduction edge over the channel's valence edge was 0.68 eV off (root mean square), where 0.5 was allowed and predicting no change gives 0.70. A change of insulator was 0.69 eV off for electrons, against 0.64, and 0.87 for holes, against 0.92. Without silica, both were about twice as far off as predicting no change. Against internal photoemission, the conduction edges of insulators other than silica lay 0.5 eV too low on silicon, on average, and 0.5 eV too high on germanium. Barriers for holes were 0.7 eV too high on average, and Al₂O₃'s and HfO₂'s on silicon 0.9 to 2.3 eV too high. Nine of the alloy channels weren't compared, SiGe among them. The channel's gap, which the barrier for electrons subtracts, is unchecked, as are the density, the permittivity and the bonds.", "properties": {}}, "known_limit": "Where our DFT code holds a lanthanide's 4f shell in the core, it uses pslibrary's PAW files with an added f projector. That projector was set by agreement with VASP, so a repeat in VASP isn't wholly independent.", "caveats": ["The learned potential treated Sm as Y. DFT has Sm with its 4f shell in the core, so the edges leave out any 4f levels.", "By our own rule, a cell is partly crystallised if its cations' strongest Bragg peak is over half a perfect crystal's. Glassy ones have 0.15 to 0.4 of it, and some lie between.", "The hybrid's gaps of these glasses can miss those of real films by about 2 eV either way. Silica's is 9.9 eV against a measured 8.9 (Afanas'ev and Stesmans, 2000)."], "quench_ps": 13.8, "partly_crystallised": false, "density_g_cm3": 6.673, "optical_permittivity_zz": 4.44, "gap_ev": {"r2scan": 2.634, "hse06": 3.36, "dielectric_dependent_pbe0": 3.895, "dielectric_dependent_pbe0_with_vibrations": 3.496}, "cations": {"Al": {"anions_around": 4.0, "median_bond_angstrom": 1.767}, "Sm": {"anions_around": 5.865, "median_bond_angstrom": 2.379}}, "largest_force_left_ev_angstrom": 0.028, "structure_from_learned_potential": {"lattice_angstrom": [[11.488, 0.0, 0.0], [0.0, 11.488, 0.0], [0.0, 0.0, 11.488]], "sites_fractional": [["Sm", 0.2031, 0.9599, 0.9122], ["O", 0.8655, 0.6689, 0.5419], ["Sm", 0.2219, 0.4472, 0.9835], ["O", 0.6015, 0.3539, 0.845], ["O", 0.1211, 0.2842, 0.9103], ["O", 0.0591, 0.5385, 0.5011], ["Sm", 0.2826, 0.788, 0.4444], ["Sm", 0.0201, 0.7146, 0.4097], ["Sm", 0.2438, 0.0595, 0.4167], ["Sm", 0.6733, 0.512, 0.7344], ["Sm", 0.0715, 0.3317, 0.4403], ["Sm", 0.4145, 0.0039, 0.1978], ["Sm", 0.2414, 0.2498, 0.7486], ["O", 0.8591, 0.4337, 0.6405], ["O", 0.7174, 0.2751, 0.3131], ["O", 0.6971, 0.826, 0.0926], ["Sm", 0.5521, 0.8995, 0.9573], ["O", 0.6075, 0.3495, 0.072], ["Al", 0.0869, 0.9406, 0.6572], ["O", 0.8128, 0.4974, 0.1104], ["O", 0.7206, 0.5122, 0.4058], ["N", 0.1351, 0.642, 0.2745], ["O", 0.0405, 0.5875, 0.7233], ["O", 0.7236, 0.1631, 0.6577], ["Sm", 0.3878, 0.0104, 0.6875], ["N", 0.8954, 0.0002, 0.2259], ["Sm", 0.0948, 0.9893, 0.1752], ["Sm", 0.5306, 0.7371, 0.2155], ["O", 0.0523, 0.5352, 0.9754], ["Sm", 0.4276, 0.2977, 0.4343], ["O", 0.6301, 0.722, 0.3919], ["N", 0.9152, 0.2069, 0.4767], ["Sm", 0.9907, 0.4319, 0.8193], ["N", 0.5723, 0.3876, 0.5703], ["O", 0.3898, 0.6792, 0.3264], ["Sm", 0.0003, 0.5111, 0.1783], ["O", 0.3321, 0.5783, 0.0787], ["O", 0.5656, 0.9161, 0.6733], ["N", 0.2491, 0.9125, 0.2812], ["Sm", 0.2481, 0.7532, 0.1475], ["Sm", 0.7725, 0.3556, 0.9794], ["O", 0.9209, 0.2666, 0.0765], ["Sm", 0.7567, 0.882, 0.2724], ["O", 0.8552, 0.718, 0.3148], ["Al", 0.9462, 0.5564, 0.603], ["O", 0.7581, 0.9369, 0.4778], ["O", 0.1077, 0.8501, 0.7763], ["Al", 0.7658, 0.6546, 0.426], ["O", 0.27, 0.4379, 0.7886], ["O", 0.7229, 0.976, 0.879], ["Sm", 0.8584, 0.9367, 0.0032], ["N", 0.1021, 0.1523, 0.3099], ["O", 0.1923, 0.0534, 0.7098], ["N", 0.3557, 0.6563, 0.5867], ["O", 0.4154, 0.1622, 0.8143], ["O", 0.5278, 0.0552, 0.0492], ["O", 0.8144, 0.5059, 0.8694], ["Sm", 0.5724, 0.8821, 0.4808], ["O", 0.361, 0.3306, 0.0362], ["O", 0.8734, 0.7683, 0.9273], ["O", 0.3861, 0.8881, 0.8373], ["N", 0.5785, 0.6334, 0.873], ["Sm", 0.7435, 0.6477, 0.9989], ["N", 0.3676, 0.1658, 0.3057], ["Sm", 0.2204, 0.5238, 0.6206], ["Sm", 0.4934, 0.5054, 0.9958], ["Sm", 0.9238, 0.2049, 0.6662], ["N", 0.1202, 0.8341, 0.0311], ["Sm", 0.0439, 0.716, 0.89], ["Sm", 0.555, 0.2467, 0.6941], ["O", 0.4266, 0.8326, 0.0934], ["Sm", 0.2899, 0.5154, 0.2793], ["O", 0.2497, 0.0705, 0.0719], ["Sm", 0.658, 0.4385, 0.2346], ["O", 0.5967, 0.5902, 0.1243], ["Sm", 0.4749, 0.7283, 0.7311], ["Sm", 0.7481, 0.9783, 0.6916], ["O", 0.0139, 0.0551, 0.9686], ["Sm", 0.4957, 0.2212, 0.9788], ["N", 0.098, 0.8899, 0.5022], ["O", 0.1663, 0.408, 0.1722], ["O", 0.384, 0.9338, 0.5098], ["O", 0.0878, 0.3179, 0.6519], ["O", 0.5626, 0.9216, 0.2948], ["O", 0.8963, 0.2606, 0.8516], ["Sm", 0.7539, 0.34, 0.4854], ["O", 0.4781, 0.449, 0.3215], ["O", 0.3803, 0.1887, 0.5902], ["O", 0.9441, 0.0125, 0.6578], ["Sm", 0.8921, 0.2125, 0.2573], ["Sm", 0.5145, 0.5691, 0.4806], ["Al", 0.9969, 0.205, 0.9587], ["O", 0.6105, 0.6538, 0.6213], ["Sm", 0.2413, 0.2302, 0.1758], ["O", 0.2653, 0.4083, 0.4545], ["O", 0.9508, 0.3923, 0.3135], ["Sm", 0.9399, 0.0168, 0.4477]]}, "structure_after_r2scan": {"lattice_angstrom": [[11.658, 0.133, -0.033], [0.133, 11.935, -0.186], [-0.033, -0.186, 11.711]], "sites_fractional": [["Sm", 0.1995, 0.965, 0.9113], ["O", 0.8612, 0.6574, 0.5364], ["Sm", 0.2152, 0.4466, 0.9922], ["O", 0.5997, 0.3758, 0.842], ["O", 0.1177, 0.2822, 0.9124], ["O", 0.0583, 0.5348, 0.4973], ["Sm", 0.2809, 0.7915, 0.4465], ["Sm", 0.0217, 0.7153, 0.4196], ["Sm", 0.2456, 0.0651, 0.4257], ["Sm", 0.6739, 0.5238, 0.7244], ["Sm", 0.0691, 0.3311, 0.4357], ["Sm", 0.421, 0.9998, 0.2094], ["Sm", 0.2431, 0.2512, 0.7522], ["O", 0.8655, 0.4365, 0.6354], ["O", 0.7111, 0.2711, 0.3122], ["O", 0.694, 0.8201, 0.092], ["Sm", 0.5545, 0.898, 0.9574], ["O", 0.6076, 0.3444, 0.0662], ["Al", 0.0875, 0.9442, 0.6561], ["O", 0.8106, 0.4956, 0.1057], ["O", 0.7205, 0.5045, 0.4077], ["N", 0.1409, 0.6526, 0.2819], ["O", 0.0382, 0.5874, 0.7162], ["O", 0.7266, 0.1697, 0.6607], ["Sm", 0.3948, 0.0162, 0.6897], ["N", 0.8927, 0.9929, 0.2287], ["Sm", 0.0983, 0.9897, 0.1804], ["Sm", 0.5296, 0.7303, 0.2111], ["O", 0.0453, 0.5424, 0.9781], ["Sm", 0.4307, 0.2992, 0.4339], ["O", 0.6441, 0.7098, 0.3802], ["N", 0.9167, 0.2059, 0.4755], ["Sm", 0.9927, 0.4356, 0.8155], ["N", 0.5723, 0.3969, 0.5748], ["O", 0.3957, 0.6777, 0.3314], ["Sm", 0.9888, 0.5198, 0.1888], ["O", 0.3306, 0.5765, 0.0805], ["O", 0.5717, 0.9211, 0.6835], ["N", 0.2526, 0.9157, 0.2847], ["Sm", 0.2473, 0.754, 0.1454], ["Sm", 0.7718, 0.3588, 0.9712], ["O", 0.916, 0.2592, 0.0721], ["Sm", 0.7594, 0.8667, 0.273], ["O", 0.8647, 0.6912, 0.3064], ["Al", 0.9465, 0.553, 0.5972], ["O", 0.7636, 0.9277, 0.4799], ["O", 0.1009, 0.8568, 0.7722], ["Al", 0.7731, 0.6382, 0.4147], ["O", 0.2635, 0.4391, 0.7959], ["O", 0.7252, 0.9853, 0.889], ["Sm", 0.8658, 0.9411, 0.0078], ["N", 0.1018, 0.1514, 0.3111], ["O", 0.1902, 0.0542, 0.7039], ["N", 0.3501, 0.6531, 0.5877], ["O", 0.4205, 0.1694, 0.817], ["O", 0.526, 0.0499, 0.057], ["O", 0.8135, 0.508, 0.8629], ["Sm", 0.5842, 0.8596, 0.4934], ["O", 0.3547, 0.3261, 0.0457], ["O", 0.8721, 0.772, 0.9259], ["O", 0.3835, 0.8954, 0.8367], ["N", 0.5752, 0.6378, 0.8666], ["Sm", 0.7446, 0.6475, 0.9947], ["N", 0.3643, 0.1646, 0.3106], ["Sm", 0.2211, 0.5178, 0.6194], ["Sm", 0.4921, 0.5028, 0.9807], ["Sm", 0.9352, 0.2028, 0.6653], ["N", 0.1206, 0.838, 0.0273], ["Sm", 0.0441, 0.7193, 0.883], ["Sm", 0.5565, 0.2583, 0.6986], ["O", 0.4261, 0.832, 0.0923], ["Sm", 0.2889, 0.5171, 0.2808], ["O", 0.2473, 0.0707, 0.0773], ["Sm", 0.6569, 0.4346, 0.2316], ["O", 0.5964, 0.5829, 0.1131], ["Sm", 0.464, 0.7344, 0.7321], ["Sm", 0.7515, 0.9888, 0.7004], ["O", 0.0132, 0.0615, 0.9623], ["Sm", 0.4923, 0.2144, 0.9909], ["N", 0.0988, 0.8925, 0.5044], ["O", 0.1567, 0.4128, 0.1791], ["O", 0.3909, 0.9285, 0.5148], ["O", 0.093, 0.3201, 0.6477], ["O", 0.5663, 0.908, 0.3042], ["O", 0.8996, 0.265, 0.8488], ["Sm", 0.7549, 0.3358, 0.487], ["O", 0.4796, 0.4464, 0.3191], ["O", 0.3783, 0.1953, 0.5923], ["O", 0.9466, 0.0148, 0.6557], ["Sm", 0.8862, 0.2065, 0.2516], ["Sm", 0.5128, 0.5717, 0.4763], ["Al", 0.9952, 0.2067, 0.9544], ["O", 0.6042, 0.6767, 0.6121], ["Sm", 0.2365, 0.2302, 0.1812], ["O", 0.268, 0.4078, 0.4504], ["O", 0.9401, 0.3885, 0.3113], ["Sm", 0.9383, 0.0148, 0.4443]]}, "run_times": ["r²SCAN and HSE06 on the channel's crystal in our DFT code (8 atoms): 46 s on 16 vCPUs (Intel Xeon).", "melt, quench and vibrations of the glass with PET-MAD, 6 runs (97 atoms): 1,919 to 2,380 s each on 4 vCPUs (AMD EPYC).", "r²SCAN relaxation of the glass in our DFT code, 6 runs (97 atoms): 232 to 1,202 s each on 16 vCPUs (AMD EPYC, Intel Xeon).", "levels of the glass in our DFT code, once with HSE06 and twice with dielectric-dependent PBE0, 6 runs (97 atoms): 254 to 548 s each on 16 vCPUs (AMD EPYC, Intel Xeon).", "melt and quench of the insulator on the channel with PET-MAD, 10 runs (224 atoms): 637 to 1,278 s each on 16 vCPUs (AMD EPYC, Intel Xeon).", "r²SCAN relaxation of the stack in our DFT code, 10 runs (224 atoms): 346 to 1,030 s each on 16 vCPUs (AMD EPYC, Intel Xeon)."]}